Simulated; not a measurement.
{"formula": "KAlH4P4O14", "space_group": "P-1", "property": "electric field gradients and quadrupole couplings", "method": {"name": "r²SCAN+rVV10", "program": "dft", "known_error": "In our tests on 74 crystals, 83 quadrupole couplings of various elements lay typically 10% from the measured ones, and within 25% four times in five, though small ones can be far off."}, "notes": ["The gradients are for atoms at rest. Vzz is the tensor's principal value of largest size. A coupling is the size of eQVzz/h, for the isotope's tabulated quadrupole moment Q (Stone, IAEA, INDC(NDS)-0833, 2021). A site's number counts its element's sites in the structure's order.", "Our tests had no ²H. Where water or a CH₃, NH₃ or NH₄ group turns, a measured coupling is an average, and can be far smaller.", "The remaining notes are on the crystal's structure and ground state.", "The gap in r²SCAN+rVV10 is typically 20 to 30% too narrow, by our tests."], "caution": "Some of these results are doubtful; see the notes after them.", "values": {"sites": {"K": {"Vzz_1e21_V_per_m2": -3.56, "asymmetry": 0.34, "isotope": "39K", "quadrupole_coupling_size_MHz": 5.19, "highest_NQR_line_MHz": 2.64}, "Al": {"Vzz_1e21_V_per_m2": 0.58, "asymmetry": 0.37, "Vzz_axis": "at 65° to its shortest bond (to O)", "isotope": "27Al", "quadrupole_coupling_size_MHz": 2.05, "highest_NQR_line_MHz": 0.599}, "H1": {"Vzz_1e21_V_per_m2": 2.29, "asymmetry": 0.09, "isotope": "2H", "quadrupole_coupling_size_MHz": 0.159, "highest_NQR_line_MHz": 0.122}, "H2": {"Vzz_1e21_V_per_m2": 2.41, "asymmetry": 0.18, "isotope": "2H", "quadrupole_coupling_size_MHz": 0.167, "highest_NQR_line_MHz": 0.132}, "P1": {"Vzz_1e21_V_per_m2": 5.22, "asymmetry": 0.89}, "P2": {"Vzz_1e21_V_per_m2": 4.98, "asymmetry": 0.61}, "O1": {"Vzz_1e21_V_per_m2": 9.64, "asymmetry": 0.28, "isotope": "17O", "quadrupole_coupling_size_MHz": 5.97, "highest_NQR_line_MHz": 1.76}, "O2": {"Vzz_1e21_V_per_m2": 9.04, "asymmetry": 0.39, "isotope": "17O", "quadrupole_coupling_size_MHz": 5.59, "highest_NQR_line_MHz": 1.63}, "O3": {"Vzz_1e21_V_per_m2": 9.64, "asymmetry": 0.34, "isotope": "17O", "quadrupole_coupling_size_MHz": 5.97, "highest_NQR_line_MHz": 1.75}, "O4": {"Vzz_1e21_V_per_m2": 9.69, "asymmetry": 0.08, "isotope": "17O", "quadrupole_coupling_size_MHz": 6.0, "highest_NQR_line_MHz": 1.8}, "O5": {"Vzz_1e21_V_per_m2": 11.6, "asymmetry": 0.68, "isotope": "17O", "quadrupole_coupling_size_MHz": 7.19, "highest_NQR_line_MHz": 2.01}, "O6": {"Vzz_1e21_V_per_m2": 13.1, "asymmetry": 0.43, "isotope": "17O", "quadrupole_coupling_size_MHz": 8.11, "highest_NQR_line_MHz": 2.35}, "O7": {"Vzz_1e21_V_per_m2": 11.8, "asymmetry": 0.74, "isotope": "17O", "quadrupole_coupling_size_MHz": 7.31, "highest_NQR_line_MHz": 2.02}}}, "structure": {"cell": {"a": 4.849, "b": 7.377, "c": 7.648, "alpha": 82.54, "beta": 84.25, "gamma": 74.63}, "sites": [["K", "1a", 0, 0, 0], ["Al", "1c", 0, 0.5, 0], ["H", "2i", 0.1224, 0.7878, 0.4156], ["H", "2i", 0.3093, 0.9965, 0.616], ["P", "2i", 0.3156, 0.2368, 0.3175], ["P", "2i", 0.4214, 0.6085, 0.2294], ["O", "2i", 0.1667, 0.2779, 0.1478], ["O", "2i", 0.1638, 0.1614, 0.4794], ["O", "2i", 0.2483, 0.629, 0.0709], ["O", "2i", 0.2644, 0.4111, 0.8129], ["O", "2i", 0.3054, 0.7807, 0.3364], ["O", "2i", 0.3696, 0.4319, 0.3606], ["O", "2i", 0.3817, 0.8982, 0.7174]], "relaxed_in": "r²SCAN+rVV10", "starting_structure": "a calculated one from the Materials Project"}, "ground_state": {"method": "r²SCAN+rVV10", "program": "dft", "energy_above_hull_meV_per_atom": 0, "magnetic_order": "none"}, "notes_on_the_results": {"notes": ["By Löwdin's projections, Al's p orbital along the axis of Vzz holds 0.42 electrons, and the two across it 0.41 each on average. These counts move charge from anions to cations, so they compare only between sites with like neighbours, and to about 0.03 electron. In our tests an imbalance of under 0.2 electron followed the gradient poorly.", "Where the asymmetry is near 1, Vzz's sign and axis say little."]}, "run_times": {"this_property": ["r²SCAN+rVV10 single point with electric field gradients (24 atoms, 168 k-points): 15 s on 16 vCPUs (AMD EPYC).", "r²SCAN+rVV10 single point (24 atoms, 168 k-points): 18 s on 16 vCPUs (AMD EPYC).", "Together these used 8.8 vCPU-minutes."]}}